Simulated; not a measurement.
{"formula": "InVO4", "space_group": "C2/m", "property": "point defect", "of": {"defect": "O vacancy", "site": ["O", "8j", 0.1324, 0.3498, 0.6078]}, "method": {"name": "r²SCAN supercell at one k-point, searched from several starting structures in PBEsol, corrected for its size, and set against HSE06's band edges", "program": "VASP 6.6.1, with our DFT code for the band edges and the permittivity, and pydefect 0.10.1 for the correction", "known_error": "Seven anion vacancies' levels were 0.6 eV from measured ones on average; formation energies were 0.5 eV off for Schottky and Frenkel pairs, nearly all in halides, and a like calculation of neutral oxygen vacancies was 0.8 eV off."}, "notes": ["Charges from +2 to −2 were calculated, in a supercell of 96 atoms whose images lie 10.9 Å apart. There, at one mean-value k-point, away from Γ, VASP relaxed eleven defect structures with PBEsol, and then, with r²SCAN, the best at each charge that the defect held. A relaxation stops, often at its first step in the second functional, once it is predicted to gain under 4 meV more in the first or 8 meV in the second, and that gain is counted. One that runs out of steps may have up to 50 meV left. The size correction (after Kumagai and Oba) uses a static permittivity of 9.4 to 9.7 by axis. Of three sites it is on the one that is lowest at a charge of +2, by 0.48 and 0.54 eV in PBEsol. Its other charges were started only there, and on another site its levels may differ. Of the five sites that O has, only three were calculated.", "Only the nearest neighbours are listed, so longer bonds may be left out.", "The remaining notes are on the crystal's structure and ground state.", "A real form can lie above another if it is made at high pressure or temperature. DFT can also misrank two forms, as r²SCAN puts rutile above anatase, and hcp Co above bcc.", "In our tests on thirteen oxides of pentavalent V, the gap in r²SCAN was from 13% narrower than the measured one to 30% wider, and more often wider."], "caution": "Some of these results are doubtful; see the notes after them.", "values": {"stable_charges": null, "transition_levels": null, "formation_energy_with_fermi_level_at_valence_band_top_eV": null, "formation_energy_with_fermi_level_in_mid_gap_eV": null}, "structure": {"cell": {"a": 10.305, "b": 9.43, "c": 7.059, "beta": 104.82}, "sites": [["In", "4g", 0, 0.1875, 0], ["In", "4i", 0.2111, 0, 0.3684], ["V", "4h", 0, 0.252, 0.5], ["V", "4i", 0.2732, 0, 0.9051], ["O", "4i", 0.1412, 0, 0.0388], ["O", "4i", 0.2067, 0, 0.6622], ["O", "8j", 0.048, 0.1554, 0.313], ["O", "8j", 0.1324, 0.3498, 0.6078], ["O", "8j", 0.1402, 0.3512, 0.0269]], "relaxed_in": "r²SCAN", "starting_structure": "a calculated one from the Materials Project"}, "ground_state": {"method": "r²SCAN", "program": "our DFT code", "energy_above_hull_meV_per_atom": 24, "magnetic_order": "none"}, "notes_on_the_results": {"notes": ["The band edges are HSE06's, by our DFT code, 4.5 eV apart. Aligned by the mean electrostatic potential, HSE06's valence-band top lies 0.71 eV below r²SCAN's, and its conduction-band bottom 0.51 eV above r²SCAN's, whose gap is 3.31 eV with the supercell's settings. Unless it is said below, a deep level stays put while those edges move, so its depth changes by that edge's shift.", "The defect's levels aren't settled, since the perfect crystal itself gains by the distortion that the defect sets off.", "What follows is what came out all the same, and none of it is settled. Started from the distortion around one of the defect's states, the perfect supercell falls by 0.13 eV in PBEsol, and each state's energy may hold a gain of that kind. As the Fermi level rises through the gap, the defect's charge goes from +2 to +1, then −1. (+2/+1) lies 2.57 eV above the valence-band top and 1.96 eV below the conduction-band bottom. (+1/−1) lies 3.54 eV above the valence-band top and 0.99 eV below the conduction-band bottom. It takes more than one electron at once (negative U), and there the charge 0 lies 0.15 eV higher.", "At a charge of +2, one V atom nearby moves 1.0 Å away from the site, and then has 4 O at 1.64 to 1.84 Å. At a charge of +1, with one unpaired electron and 84% of the atoms' spin on one V, its nearest V (at first 1.66 Å away) moves about 0.85 Å outwards. At a charge of −1, with one unpaired electron and 84% of the atoms' spin on one V, its nearest V (at first 1.66 Å away) moves about 0.05 Å outwards.", "At a charge of 0 it can rearrange, but the best such structure that was found misses being stable by 0.15 eV where it comes nearest: its nearest V (at first 1.66 Å away) moves about 0.1 Å inwards.", "Formation energy, not settled: 0.58 eV with the Fermi level in mid-gap (−3.95 eV at the valence-band top and 1.17 eV at the conduction-band bottom), under the conditions of growth that favour the defect most, with a chemical potential, counted from the element at 0 K, of −2.05 eV for O, in equilibrium with solid In₂O₃ from the Materials Project and solid V₈O₁₅ from the Materials Project. Under the conditions that favour it least, it costs 0.95 eV more. Where the energy is below zero, the defect would form until it had moved the Fermi level.", "At a charge of +1 the defect can capture a hole from the valence-band top, which frees 2.57 eV. Its luminescence isn't settled, since its levels aren't, so these numbers are only for information. The atoms then move, by 6.7 amu^½ Å in mass-weighted distance, and give 1.01 eV to phonons, so the emission peaks at 1.56 eV. Of that relaxation, 0.31 eV is the correction for the cell's size, mostly for the ions' polarisation beyond it. The motion and its forces are only those within the cell. By the forces that set off that motion, the phonons' mean energy is 78 meV, and so the Huang–Rhys factor is 13. That makes the band 0.66 eV wide at half its height in the cold, and 0.69 eV at 300 K. The two states' parabolas cross 0.61 eV up, which is the classical barrier to capture without light. Any error in HSE06's gap passes into these energies.", "The remaining notes are on the crystal's structure and ground state.", "The crystal lies 24 meV per atom above another structure of this formula, a measured one (COD 2106117) in space group Cmcm."]}, "run_times": {"this_property": ["Our DFT code, r²SCAN single point (24 atoms, 36 k-points): 17 s on 4 vCPUs (AMD EPYC).", "Our DFT code, HSE06 single point with band energies (24 atoms, 18 k-points, bands at 3 k-points): 1.7 min on 16 vCPUs (AMD EPYC).", "Our DFT code, r²SCAN single point with band energies (24 atoms, 60 k-points, bands at 4 k-points): 7 s on 16 vCPUs (AMD EPYC).", "Our DFT code, r²SCAN DFPT Γ-point phonons, permittivity and Born charges with their ground state (24 atoms, 36 k-points, further k-points of its own for the field's response): 71 s on 16 vCPUs (AMD EPYC).", "pydefect, finite-size charge corrections, 16 runs: 2 to 4 s each on 4 vCPUs (AMD EPYC), summing to 44 s.", "Its runs, timed or not, include those on the perfect crystal, and any on an element, but not those behind its hull of competing phases."]}}